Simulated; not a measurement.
{"formula": "Ba2AgOsO6", "space_group": "I4/m", "property": "Mössbauer parameters", "of": {"nucleus": "189Os"}, "method": {"name": "r²SCAN", "program": "dft", "known_error": "These runs use the DFT code's usual PAW data, as the ground state did."}, "notes": ["The parameters are for atoms at rest. Velocities are for the γ ray of 36.2 keV. The coupling is eQVzz, for the ground level's tabulated quadrupole moment Q of +860 mb (Stone, IAEA, INDC(NDS)-0833, 2021).", "The hyperfine field rests on the calculated magnetic order, leaves out its orbital and dipolar parts, which can be as large, and isn't given as a value. It has hardly been tested at this nucleus, and may be several times off.", "The isomer shift is against a source of ¹⁸⁹Ir, from the density at the nucleus by a straight line that is fitted to the measured shifts of 5 sites. So few sites, none of them in an alloy, make the known error itself unsure, and three of them are complex ions, which we calculated in salts of our own choice. We haven't compared this nucleus's calculated couplings with measured ones.", "Spin–orbit coupling is left out, which can move the gradients at and beside Os. In our tests it moved some heavy elements' by next to nothing, and Bi's in Bi₂Se₃ by over half.", "The gradients are those of the magnetic state, whose order, uneven filling of the orbitals or slight distortion can give a site a gradient or an asymmetry that the structure's symmetry forbids.", "The gradient at Os depends on how its open d shell is filled, which spin–orbit coupling, left out here, can change. In our tests on four salts of Fe with nearly degenerate d orbitals, the splittings were mostly 1.6 to 3 times too large.", "The remaining notes are on the crystal's structure and ground state.", "The magnetic orders were compared without spin–orbit coupling, which is strong on Os, and can change which is lowest.", "r²SCAN can choose the wrong magnetic order, or give one to a crystal that really has none."], "caution": "The crystal's structure or ground state is in some doubt; see the notes after the results.", "structure": {"cell": {"a": 5.834, "c": 8.732}, "sites": [["Ag", "2a", 0, 0, 0], ["Ba", "4d", 0, 0.5, 0.25], ["Os", "2b", 0, 0, 0.5], ["O", "4e", 0, 0, 0.2805], ["O", "8h", 0.2251, 0.3325, 0]], "relaxed_in": "r²SCAN", "starting_structure": "a calculated one, made by putting other elements into a structure from the Materials Project or the Crystallography Open Database and relaxing it with the learned potential PET-OMat"}, "values": {"sites": {"Os": {"isomer_shift_mm_per_s": -1.74, "quadrupole_coupling_mm_per_s": 15.82, "Vzz_1e21_V_per_m2": 22.2, "asymmetry": 0.55, "Vzz_axis": "at right angles to c", "contact_hyperfine_field_T": null}}}, "ground_state": {"method": "r²SCAN", "program": "dft", "energy_above_hull_meV_per_atom": 40, "magnetic_order": "antiferromagnetic"}, "notes_on_the_results": {"notes": ["At Os the calculation gives a contact hyperfine field of size 33.6 T.", "By Löwdin's projections in the DFT code, Os's d orbitals hold 5.51 electrons, and dxy + dx²−y² − (dxz + dyz)/2 − dz² is +0.35, with z along the axis of Vzz. These counts move charge from anions to cations, so they compare only between sites with like neighbours, and to about 0.03 electron. A positive imbalance makes Vzz more positive, but uneven p orbitals, which aren't counted, often outweigh it.", "The remaining notes are on the crystal's structure and ground state.", "In its magnetic order, a distortion strains the crystal by up to 1.0% and shifts atoms by up to 0.02 Å, which is averaged out in the structure that is given.", "Without a U, the gap in r²SCAN of a compound with moments on an open d shell can be several times too narrow."]}, "run_times": {"this_property": ["r²SCAN single point with electric field gradients (20 atoms, 288 k-points, spin-polarised): 1.9 min on 16 vCPUs (Intel Xeon).", "r²SCAN single point (20 atoms, 288 k-points, spin-polarised): 1.8 min on 16 vCPUs (Intel Xeon).", "Together these used 60 vCPU-minutes."]}}